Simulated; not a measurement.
{"formula": "Tb3FeB7", "space_group": "Cmcm", "property": "orbital make-up of the electronic states", "method": {"name": "r²SCAN, with Löwdin's projections of the states", "program": "our DFT code", "known_error": "In our tests on 61 crystals, our DFT code and VASP agreed within 0.05 eV on a centre and 1 point on a share nine times in ten, but another choice of orbitals often changes a share by 10 to 60% of itself, and typically moves a centre by 0.1 eV, or by 0.3 for an early metal's d and 0.7 for a metal's p."}, "notes": ["Our DFT code projects the states on free atoms' orbitals, made orthogonal by Löwdin's method, and our own script averages over energy, so counts and shares are approximate.", "A shell's centre is the mean energy of the middle 80% of its filled states, over all its element's atoms, and its marks are the means around their 10% and 90% points. Its count includes its share of the bonds, so a formally empty shell has one too.", "Energies are from the Fermi level, and states are counted down to −12 eV, or −17 for Tb 5d and B 2p. A shell may have gaps between its marks, so its centre is a mean and needn't be a level. Weight in a distant band can pull a mark far out, and the centre too.", "Densities of states are of both spins, and are converged to about 5%, except beside narrow peaks and in dips. Those at the Fermi level are averaged over about 0.1 eV, so beside a steep edge they take in its tail.", "The rest of the states lies in shells that aren't named, such as most elements' outer s, or in no orbital, as between the atoms. Most metals' empty p shells aren't projected on, so their neighbours' counts and shares take in part of that weight.", "The d shell of Tb is wide enough to take in part of the neighbours' states, so its weight in the filled states and at the Fermi level can be too high.", "The remaining notes are on the crystal's structure and ground state.", "Tb is calculated as trivalent, with its 4f electrons held in the core, so their moment and levels are left out. Its PAW file is pslibrary's, regenerated with an added f projector that was set by agreement with VASP.", "r²SCAN puts the magnetic metals Cr, Fe and Co too low in energy beside many of their compounds, so one that has been made can seem unstable, most of all where that element is among its competing phases."], "caution": "The crystal's structure or ground state is in some doubt; see the notes after the results.", "structure": {"cell": {"a": 3.422, "b": 15.77, "c": 9.339}, "sites": [["Tb", "4c", 0, 0.2432, 0.25], ["Tb", "8f", 0, 0.1044, 0.5605], ["Fe", "4c", 0, 0.055, 0.25], ["B", "4c", 0, 0.4613, 0.25], ["B", "8f", 0, 0.2728, 0.5322], ["B", "8f", 0, 0.37, 0.6537], ["B", "8f", 0, 0.4774, 0.6005]], "relaxed_in": "r²SCAN", "starting_structure": "a calculated one from the Materials Project"}, "values": {"filled_shells": {"Tb 5d": {"electrons_per_atom": 2.1, "centre_eV": -3.31, "lower_mark_eV": -8.6, "upper_mark_eV": -0.6}, "Fe 3d": {"electrons_per_atom": 6.7, "centre_eV": -2.11, "lower_mark_eV": -4.5, "upper_mark_eV": -0.9}, "B 2p": {"electrons_per_atom": 2.4, "centre_eV": -3.9, "lower_mark_eV": -8.4, "upper_mark_eV": -1.5}}, "states_at_the_fermi_level_per_eV_per_atom": 0.18, "mean_states_per_eV_per_atom_in_ranges_from_the_fermi_level": {"−1.5 to 0 eV": 0.34, "−0.3 to 0 eV": 0.23, "0 to 0.3 eV": 0.21, "0 to 1.5 eV": 0.32}, "shares_at_the_fermi_level_percent": {"Tb 5d": 50, "B 2p": 24, "Fe 3d": 21, "the rest": 6}, "states_at_the_fermi_level_per_eV_per_atom_of_its_element": {"Tb 5d": 0.33, "Fe 3d": 0.41, "B 2p": 0.068}}, "ground_state": {"method": "r²SCAN", "program": "our DFT code", "energy_above_hull_meV_per_atom": 12, "magnetic_order_without_4f_moments": "ferromagnetic"}, "notes_on_the_results": {"notes": ["Within 1.5 eV of the Fermi level the density of states, per eV and atom and averaged over about 0.1 eV, is highest (0.70) at the lower end of that range. Within 1.5 eV of the Fermi level it is lowest (0.18) at the Fermi level.", "The remaining notes are on the crystal's structure and ground state.", "DFT often gives a metal weak moments, outside its 4f shells, that the real one lacks, so this one's may not be real."]}, "run_times": {"this_property": ["Our DFT code, r²SCAN single point with density of states, 2 runs (22 atoms, 484 k-points, 2,800-point k-mesh for the density of states, spin-polarised): 3.5 to 7.7 min each on 16 vCPUs."]}}